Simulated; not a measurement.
{"title": "On bare rutile GeO₂(110), one Ge atom takes 3 HCOO", "sort": "removal by an acid", "process": "A model of a step in thermal atomic layer etching. Materials and reagents are varied systematically, so this pair needn't be a known or workable etch.", "surface": "bare rutile GeO₂(110). The reacting atom is one of the top Ge atoms, chosen for its low coordination. It starts with 5 O as neighbours.", "notation": "Each energy is that of its equation's right side less the left, so it's negative where energy is released. What isn't in square brackets is a gas.", "series": [{"series": "On oxides, a metal atom takes 3 HCOO", "what_changes": "the surface", "here": "bare rutile GeO₂(110)"}, {"series": "On the (110) face of a rutile dioxide, a metal atom takes 3 HCOO", "what_changes": "the compound", "here": "GeO₂"}, {"series": "On bare rutile GeO₂(110), one Ge atom takes 3 of an anionic ligand", "what_changes": "the ligand", "here": "HCOO"}, {"series": "On bare rutile GeO₂(110), one Ge atom takes one HCOO after another", "what_changes": "their number", "here": 3}], "method": {"slab": "The slab was cut from the bulk crystal, with 4 trilayers, of which the lowest 2 are held. Its back is bare and relaxed. For this record DFT relaxed all but the 96 held atoms of the slab's 192 (Ge₆₄O₁₂₈), in a periodic cell of 13.05 by 12.44 Å at 118° (1.43 nm²) that is 32.5 Å high.", "dft": "Plane-wave PAW DFT in our DFT code, with a cutoff of 570 eV (around which the plane waves fade out), the Γ point alone, Gaussian smearing of 0.02 eV and a dipole correction. Each gas is one molecule in a box, at the same cutoff. Structures were converged on r²SCAN+rVV10's own forces, to 0.03 eV/Å unless a doubt says otherwise, by our optimiser, in which a learned potential only chooses the next point. Each energy is then a single point with a search for lower electronic states, magnetic ones included. The values in HSE06-D3(BJ), rev-vdW-DF2, RPBE and ωB97M-V are such single points on r²SCAN+rVV10's structures, and not those methods' own minima or saddles. RPBE has no dispersion term, so can put a state that dispersion binds, as it does a large adsorbed molecule, far too high.", "search": "Each changed surface was searched with the potential PET-MAD-S 1.6, learned from r²SCAN without spin, with D3(BJ) added, in 480 to 528 relaxations from random starts, short hot dynamics, ligands placed anew, hops of anions and hops of protons. Only forms in which every ligand is whole and bonded to the reacting atom, and no other metal atom has moved by over 1.6 Å, were counted. Those counts include a deeper search, from new starts and with more moves of anions, for the surface with 2 HCOO on its Ge atom and 2 H on its O atoms and the surface with 3 HCOO on its Ge atom and 3 H on its O atoms. Molecules' shapes and spins were searched with the learned potential OrbMol-v2. DFT relaxed the lowest one or few of each, and its own lowest is given. A lower form may exist."}, "known_errors": ["This sort missed our check against whether acetylacetone etches oxide powders continuously, a little or not at all, which tests only an order. Over 9 cases, the energy of an atom's whole removal from one flat face in r²SCAN+rVV10 put 7 of 20 like pairs (35%) in the measured order, where the mark was 75% and chance gives 50%. So these energies alone don't tell which oxides an acid etches. No other acid was tested. Split afterwards, 4 of 6 pairs of one valence were right, but only 3 of the other 14. The likely reason is that these energies lack the entropy of the gas that is used up, and so favour a metal that takes more ligands.", "A search with twice the effort and another seed led DFT to a form of one of the changed surfaces over 0.1 eV lower in 11 of 46 repeated cases (by up to 1.33 eV). Those repeats were made without any deeper search. On halides, slabs with 1.5 to 2.1 times the atoms changed 12 cases' energies by 0.076 eV on average (2.1% of their mean size), and by at most 0.22. VASP, on the same structures and where it found the same total moments, changed 26 cases' energies by 0.035 eV on average (1.3% of their mean size), and by at most 0.18. A finer k-mesh changed 24 cases' energies by 0.007 eV on average (0.2% of their mean size), and by at most 0.08.", "With two or more ligands on the atom, one search alone can miss a far lower form. ", "Molecules and crystals passed our check of the changes between like cases, against measured or tabulated enthalpies, which include the vibrations that these energies lack. r²SCAN+rVV10's mean errors, with their shares of the enthalpies' mean size, were 0.17 eV (5%) for 19 sublimations of halides, 0.10 eV (9%) for 13 gaseous dimers and adducts, 0.31 eV (33%) for 9 gas reactions that each exchange two to four F for Cl (half of it from InF₃ alone) and 0.33 eV (35%) for 4 reactions that form gaseous acetylacetonates. In the first two groups its values mostly lie above the enthalpies. On r²SCAN+rVV10's structures the four shares were 4, 8, 50 and 52% in HSE06-D3(BJ); 11, 10, 39 and 46% in rev-vdW-DF2; 43, 42, 41 and 53% in RPBE; 4, 5, 35 and 24% in ωB97M-V.", "Energies are electronic ones, extrapolated to no smearing, with no zero-point, thermal or entropy terms and no spin–orbit coupling. They hold for this slab and coverage, and the slab's size wasn't varied for this case.", "These are differences between minima. No barrier was calculated, nor any decomposition of the ligands, and each gas is the one written molecule, though some would condense or form larger ones."], "doubts": ["Binding on this face changes with the number of layers. On the bare slab, split water is bound about 0.1 eV (7%) more weakly than with five or six."], "values": [{"quantity": "energy to take up the last ligand from its acid", "definition": "[the surface with 2 HCOO on its Ge atom and 2 H on its O atoms] + HCOOH → [the surface with 3 HCOO on its Ge atom and 3 H on its O atoms]", "eV": {"r²SCAN+rVV10": -1.05, "HSE06-D3(BJ)": -0.91, "rev-vdW-DF2": -0.81, "RPBE": -0.12, "ωB97M-V": -0.99}, "agreement": "The 4 methods with dispersion agree on the sign, and span 0.24 eV, or 23% of r²SCAN+rVV10's value. RPBE, without dispersion, has the same sign as r²SCAN+rVV10."}], "notes": ["In the search for the surface with 2 HCOO on its Ge atom and 2 H on its O atoms, the learned potential met a form 2.17 eV below its own lowest, in which a ligand was no longer bonded to the reacting atom, and which DFT didn't calculate. That form was passed over, so the state may be metastable.", "In the search for the surface with 3 HCOO on its Ge atom and 3 H on its O atoms, the learned potential met a form 2.70 eV below its own lowest, in which a ligand broke up or bonded to another atom than a metal's, and which DFT didn't calculate. That form was passed over, so the state may be metastable.", "With 3 HCOO, the Ge atom has moved 2.1 Å from its site, and is already partly removed."], "states": {"about": "All of these are r²SCAN+rVV10's, unless a key names another method. An atom's number is its place in the cell, and a bonded neighbour is any atom within about 1.3 times the sum of the covalent radii. A slab's gap and edges are those of the whole thin slab at its k-points, surface states and underside included, so they aren't the material's own. The dipole is the whole cell's, and is positive where its positive end is on top. Numbers differ from state to state. Positions are those of the reacting atom, its ligands and their bonded neighbours, or of the atoms around a vacancy, with the vacuum along +z.", "each": [{"state": "the starting surface", "formula": "Ge₆₄O₁₂₈", "bonded_neighbours_Å": {"Ge154": "O138 1.79, O175 1.87, O170 1.87, O178 1.87, O183 1.87"}, "bonds_that_tie_it_to_the_surface_Å": {"Ge154": [1.79, 1.87, 1.87, 1.87, 1.87]}, "bader_charges_e": {"Ge154": 2.53}, "gap_eV": {"r²SCAN+rVV10": 2.3, "HSE06-D3(BJ)": 3.5}, "band_edges_from_the_vacuum_eV": {"r²SCAN+rVV10": {"highest_filled": -8.28, "lowest_empty": -5.98}, "HSE06-D3(BJ)": {"highest_filled": -9.14, "lowest_empty": -5.64}}, "dipole_e_Å": 0.0, "positions_Å": "O138 6.08 6.84 14.67; Ge154 6.08 6.84 16.47; O170 6.79 8.54 16.76; O175 4.27 7.17 16.76; O178 7.89 6.50 16.76; O183 5.37 5.14 16.76"}, {"state": "the surface with 2 HCOO on its Ge atom and 2 H on its O atoms", "formula": "Ge₆₄C₂H₄O₁₃₂", "other_starts_relaxed_by_dft_lie_higher_by_eV": [0.15, 0.25, 0.33], "bonded_neighbours_Å": {"Ge154": "O183 1.87, O170 1.87, O175 1.93, O178 1.93, O199 2.10, O193 2.11", "H197": "O191 0.97", "H198": "O187 0.97"}, "bonds_that_tie_it_to_the_surface_Å": {"Ge154": [1.87, 1.87, 1.93, 1.93]}, "ligands'_bonds_to_metal_atoms_Å": ["HCOO: O193–Ge154 2.11, O195–Ge159 1.96", "HCOO: O199–Ge154 2.10, O201–Ge156 1.96"], "rise_from_its_starting_place_Å": 0.71, "bader_charges_e": {"Ge154": 2.52, "O193": -1.21, "O195": -1.26, "O199": -1.21, "O201": -1.26, "sum over the ligands": -1.29}, "gap_eV": {"r²SCAN+rVV10": 2.33, "HSE06-D3(BJ)": 3.53}, "dipole_e_Å": 1.07}, {"state": "the surface with 3 HCOO on its Ge atom and 3 H on its O atoms", "formula": "Ge₆₄C₃H₆O₁₃₄", "other_starts_relaxed_by_dft_lie_higher_by_eV": [0.13, 0.34], "bonded_neighbours_Å": {"Ge154": "O194 1.85, O185 1.88, O170 1.92, O175 1.93, O204 1.93, O199 1.95", "H193": "O191 0.97", "H198": "O186 1.02", "H203": "O138 0.99"}, "bonds_that_tie_it_to_the_surface_Å": {"Ge154": [1.88, 1.92, 1.93]}, "ligands'_bonds_to_metal_atoms_Å": ["HCOO: O194–Ge154 1.85", "HCOO: O199–Ge154 1.95, O201–Ge159 2.05", "HCOO: O204–Ge154 1.93, O206–Ge156 2.01"], "rise_from_its_starting_place_Å": 1.73, "bader_charges_e": {"Ge154": 2.57, "O194": -1.23, "O196": -1.21, "O199": -1.24, "O201": -1.27, "O204": -1.24, "O206": -1.25, "sum over the ligands": -1.99}, "gap_eV": {"r²SCAN+rVV10": 2.27, "HSE06-D3(BJ)": 3.48}, "band_edges_from_the_vacuum_eV": {"r²SCAN+rVV10": {"highest_filled": -7.03, "lowest_empty": -4.76}, "HSE06-D3(BJ)": {"highest_filled": -7.88, "lowest_empty": -4.4}}, "dipole_e_Å": 0.9, "positions_Å": "O138 6.08 6.86 14.69; Ge154 5.53 7.85 18.20; Ge156 8.53 8.12 16.68; Ge159 3.66 5.49 16.65; O170 6.71 8.57 16.86; O175 4.29 7.24 16.86; O185 4.63 9.48 17.92; O186 7.63 3.98 17.86; O191 5.05 2.65 17.97; H193 4.68 3.30 18.58; O194 6.38 6.29 18.70; C195 6.54 5.91 19.93; O196 7.01 4.81 20.19; H197 6.24 6.60 20.73; H198 7.41 4.29 18.80; O199 4.21 7.44 19.56; C200 3.47 6.41 19.53; O201 3.47 5.47 18.70; H202 2.77 6.33 20.37; H203 6.42 6.40 15.50; O204 6.58 8.73 19.56; C205 7.84 8.81 19.52; O206 8.64 8.34 18.68; H207 8.29 9.33 20.38"}, {"state": "HCOOH", "formula": "CH₂O₂", "bonded_neighbours_Å": {"H1": "O2 0.97"}, "bader_charges_e": {"H1": 0.59, "O4": -1.21}}]}, "run_times": ["r²SCAN+rVV10 relaxation in our DFT code, with the learned potential PET-MAD choosing the steps, 8 runs (192 to 207 atoms): 78 to 147 s each on 16 vCPUs (AMD EPYC, Intel Xeon).", "r²SCAN+rVV10 single point in our DFT code, with a search for lower electronic states, 8 runs (192 to 207 atoms): 128 to 574 s each on 16 vCPUs (AMD EPYC, Intel Xeon).", "search for low forms with the learned potential PET-MAD and D3(BJ), 8 runs (192 to 207 atoms): 2,988 to 8,402 s each on 16 vCPUs (AMD EPYC, Intel Xeon).", "rev-vdW-DF2 single point in our DFT code, with a search for lower electronic states, 3 runs (192 to 207 atoms): 138 to 177 s each on 16 vCPUs (AMD EPYC, AMD EPYC 9755).", "RPBE single point in our DFT code, with a search for lower electronic states, 3 runs (192 to 207 atoms): 113 to 154 s each on 16 vCPUs (AMD EPYC 9755, Intel Xeon 6975P-C).", "HSE06-D3(BJ) single point in our DFT code, with a search for lower electronic states, 3 runs (192 to 207 atoms): 20 to 26 s each on one H100.", "ωB97M-V single point in our DFT code, with a search for lower electronic states, 3 runs (192 to 207 atoms): 46 to 71 s each on one H100.", "search for a molecule's low forms with the learned potential OrbMol-v2 (5 atoms): 11 s on 8 vCPUs (AMD EPYC).", "r²SCAN+rVV10 relaxation of a molecule in our DFT code, with the learned potential OrbMol-v2 choosing the steps (5 atoms): 16 s on 16 vCPUs (AMD EPYC).", "r²SCAN+rVV10 single point of a molecule in our DFT code, with a search for lower electronic states (5 atoms): 40 s on 8 vCPUs (AMD EPYC).", "rev-vdW-DF2 single point of a molecule in our DFT code, with a search for lower electronic states (5 atoms): 21 s on 8 vCPUs (AMD EPYC).", "RPBE single point of a molecule in our DFT code, with a search for lower electronic states (5 atoms): 13 s on 8 vCPUs (AMD EPYC).", "HSE06-D3(BJ) single point of a molecule in our DFT code, with a search for lower electronic states (5 atoms): 28 s on 8 vCPUs (AMD EPYC).", "ωB97M-V single point of a molecule in our DFT code, with a search for lower electronic states (5 atoms): 72 s on 8 vCPUs (AMD EPYC)."]}